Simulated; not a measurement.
{"formula": "Hf2TiNi2Pd2As4", "space_group": "Pm", "property": "band gap", "method": {"name": "HSE06, without phonons or spin–orbit coupling, but for the values that name the coupling", "program": "dft", "known_error": "In our tests HSE06 closed several narrow gaps, of up to 0.3 eV, and an optical one of 0.75 eV. A zero can also be false where the real crystal has a lower symmetry."}, "caution": "The crystal's structure or ground state is in some doubt; see the notes after the results.", "structure": {"cell": {"a": 6.434, "b": 3.811, "c": 7.36, "beta": 90.62}, "sites": [["Hf", "1a", 0, 0, 0], ["Hf", "1b", 0.0766, 0.5, 0.6119], ["Ti", "1a", 0.5107, 0, 0.1254], ["Ni", "1a", 0.9154, 0, 0.3606], ["Ni", "1b", 0.1549, 0.5, 0.2498], ["Pd", "1a", 0.3935, 0, 0.7338], ["Pd", "1b", 0.6944, 0.5, 0.871], ["As", "1a", 0.2982, 0, 0.4061], ["As", "1a", 0.7874, 0, 0.6613], ["As", "1b", 0.2931, 0.5, 0.9508], ["As", "1b", 0.7757, 0.5, 0.2146]], "relaxed_in": "r²SCAN", "starting_structure": "a calculated one from the Open Quantum Materials Database"}, "values": {"band_gap_eV": 0.0, "band_gap_with_spin_orbit_eV": 0.0}, "ground_state": {"method": "r²SCAN", "program": "dft", "energy_above_hull_meV_per_atom": 0, "band_gap_eV": 0.0, "band_gap_with_spin_orbit_eV": 0.0, "magnetic_order": "none"}, "notes_on_the_results": {"notes": ["The valence and conduction bands overlap, by at least 0.28 eV.", "When HSE06 is made self-consistent with spin–orbit coupling, any gap is still under 0.05 eV.", "The remaining notes are on the crystal's structure and ground state.", "The ground state's bands, in r²SCAN, touch or overlap only slightly, and that functional can close a real gap."]}, "run_times": {"this_property": ["HSE06 single point with band energies (11 atoms, 105 k-points, bands at 13 k-points): 7.8 min on 16 vCPUs (AMD EPYC).", "HSE06+SOC single point with band energies (11 atoms, 105 k-points, bands at 3 k-points): 26 min on 32 vCPUs (AMD EPYC).", "Together these used 16 vCPU-hours."]}}